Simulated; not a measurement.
{"formula": "ZnSiN2", "space_group": "Pna2_1", "property": "an insulator's gap by self-consistent GW, with excitons in the screening", "method": {"name": "QSGW with the vertex, starting from the crystal as relaxed in r²SCAN", "program": "VASP 6.6.1; our DFT code", "as_run": ["QSGW with the vertex, by VASP on top of our DFT code's G₀W₀, on the structure that r²SCAN relaxed in our DFT code, without spin–orbit coupling or phonons. Starting from HSE06, the levels and orbitals are iterated in both G and the screening, first plainly and then with the attraction between electrons and holes in the screening."], "by_quantity": ["band gap, least direct gap: QSGW with the vertex"], "in_general": "Quasiparticle self-consistent GW, with a vertex that adds the attraction between electrons and holes to its screening, and so removes most of plain QSGW's excess. A like method missed measured gaps by 0.3 eV on average over 101 crystals (Großmann and colleagues, 2025). Spin–orbit coupling and phonons, which both narrow gaps, are left out. Our DFT code calculates the first step and VASP the further cycles. Our own scripts extrapolate the first step in plane waves and k-points, add the cycles' change, corrected for their coarse mesh, and interpolate onto denser bands.", "caveats": ["The vertex's step is from 8 k-points, with 52 filled bands and 24 empty ones. The numerical error is about ±0.29 eV, its largest part from the vertex's bands and cycles.", "Those differ slightly, which adds to the error of any difference between the runs, and can by itself fail a check."]}, "notes": ["QSGW with the vertex, by VASP on top of our DFT code's G₀W₀, on the structure that r²SCAN relaxed in our DFT code, without spin–orbit coupling or phonons. Starting from HSE06, the levels and orbitals are iterated in both G and the screening, first plainly and then with the attraction between electrons and holes in the screening.", "The attraction between electrons and holes makes the electrons screen more strongly, and that is what narrows the gap."], "values": {"band_gap_by_QSGW_with_the_vertex_in_eV": 5.7, "least_direct_gap_by_QSGW_with_the_vertex_in_eV": 6.04}, "structure": {"cell": {"a": 5.235, "b": 6.254, "c": 5.022}, "sites": [["Zn", "4a", 0.0836, 0.1245, 0], ["Si", "4a", 0.0727, 0.6251, 0.001], ["N", "4a", 0.0555, 0.5988, 0.3469], ["N", "4a", 0.1077, 0.1519, 0.4055]], "relaxed_in": "r²SCAN", "starting_structure": "a calculated one from the Materials Project"}, "notes_on_the_results": {"notes": ["Band gap by QSGW with the vertex: 5.70 eV, indirect, from the zone-boundary point k = (0, 0.5, 0.5) to Γ. The least direct gap is 6.04 eV, at Γ. Here k is in the reciprocal axes of the conventional cell.", "Between the two edge states HSE06 gives a gap of 4.85 eV, one step of GW from it gives 5.56, QSGW gives 6.02 and QSGW with the vertex gives 5.70."], "on_the_method": {"uncertainty_of_the_calculation": {"band gap": "0.29 eV"}}}, "run_times": {"this_calculation": ["Our DFT code, G₀W₀@HSE06 quasiparticle energies with their ground state (16 atoms, 16 k-points, 425 bands, 100 eV screening cutoff): 51 s on 4 vCPUs (AMD EPYC).", "Our DFT code, G₀W₀@HSE06 quasiparticle energies with their ground state (16 atoms, 32 k-points, 425 bands, 100 eV screening cutoff): 42 s on 16 vCPUs (Intel Xeon).", "Our DFT code, G₀W₀@r²SCAN quasiparticle energies with their ground state (16 atoms, 4 k-points, 425 bands, 100 eV screening cutoff): 9 s on 4 vCPUs (AMD EPYC).", "Our DFT code, G₀W₀@r²SCAN quasiparticle energies with their ground state, 3 runs (16 atoms, 4 k-points): from 47 s (470 bands, 105 eV screening cutoff) to 12 min (1,633 bands, 260 eV screening cutoff) on 4 vCPUs (AMD EPYC), summing to 15 min.", "Our DFT code, r²SCAN single point with band energies (16 atoms, 72 k-points, bands at 7 k-points): 11 s on 4 vCPUs (AMD EPYC)."]}}